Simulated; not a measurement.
{"formula": "InGaN2", "space_group": "Pmc2_1", "property": "point defect", "of": {"defect": "Fe on Ga's site"}, "method": {"name": "r²SCAN supercell at one k-point, searched from several starting structures in PBEsol, relaxed in VASP, given its energies by single points in our DFT code, corrected for its size, and set against HSE06's band edges", "program": "VASP 6.6.1 for the supercells' structures, with our DFT code for their energies, our DFT code for the band edges and the permittivity, and pydefect 0.10.1 for the correction", "known_error": "Twenty-nine levels of Ti to Cu, nearly all in tetrahedral semiconductors, were 0.2 eV from measured ones on average, but both in gaps of over 3.5 eV were 0.8 too high; formation energies were 0.5 eV off for Schottky and Frenkel pairs, nearly all in halides, and a like calculation of neutral oxygen vacancies was 0.8 eV off. All those tests but the oxygen vacancies' had VASP's energies for the supercells, and not our DFT code's. The cells weren't relaxed again in our DFT code, which would usually change the energies only slightly. A capture's relaxation and emission peak are more sensitive to that."}, "notes": ["Charges from +3 to −3 were calculated, in a supercell of 64 atoms whose images lie 10.4 Å apart. There, at one mean-value k-point, away from Γ, VASP relaxed 33 defect structures with PBEsol, and then, with r²SCAN, the best at each charge that the defect held. A relaxation stops, often at its first step in the second functional, once it is predicted to gain under 4 meV more in the first or 8 meV in the second, and that gain is counted. One that runs out of steps may have up to 50 meV left. The size correction (after Kumagai and Oba) uses a static permittivity of 11.2 to 12.4 by axis."], "caution": "Some of these results are doubtful; see the notes after them.", "values": {"host_band_gap_eV": 1.59, "stable_charges": [2, 1, 0], "transition_levels": [{"charges": "+2/+1", "above_valence_band_eV": 0.23, "below_conduction_band_eV": 1.35}, {"charges": "+1/0", "above_valence_band_eV": 0.56, "below_conduction_band_eV": 1.02}], "formation_energy_with_fermi_level_at_valence_band_top_eV": {"+3": -0.4, "+2": -0.42, "+1": -0.18, "0": 0.38}, "formation_energy_with_fermi_level_in_mid_gap_eV": 0.38, "growth_for_these_energies": {"chemical_potentials_from_elements_at_0_K_eV": {"Fe": -0.1, "Ga": -1.11}, "in_equilibrium_with": ["the phases into which the crystal would decompose, in its place", "elemental In", "solid GaN from the Materials Project", "solid FeN from the Materials Project"]}, "unpaired_electrons": {"+2": 3, "+1": 4, "0": 5}, "capture_of_a_carrier": {"charge_before": 1, "captures": "electron", "zero_phonon_line_eV": 1.02, "relaxation_energy_eV": null, "mean_phonon_energy_meV": null, "huang_rhys_factor": null, "classical_barrier_to_nonradiative_capture_eV": null, "emission_peak_if_radiative_eV": null, "emission_width_at_300_K_eV": null}}, "structure": {"cell": {"a": 3.344, "b": 5.855, "c": 5.452}, "sites": [["In", "2a", 0, 0.1736, 0], ["Ga", "2b", 0.5, 0.3394, 0.499], ["N", "2a", 0, 0.1838, 0.6014], ["N", "2b", 0.5, 0.3573, 0.1423]], "relaxed_in": "r²SCAN", "starting_structure": "an ordered model of a disordered alloy, made by putting other elements into a structure from the Materials Project or the Crystallography Open Database and relaxing it with the learned potential PET-OMat"}, "ground_state": {"method": "r²SCAN", "program": "our DFT code", "energy_above_hull_meV_per_atom": 33, "magnetic_order": "none"}, "notes_on_the_results": {"notes": ["Aligned by the mean electrostatic potential, HSE06's valence-band top lies 0.52 eV below r²SCAN's, and its conduction-band bottom 0.21 eV above r²SCAN's, whose gap is 0.86 eV with the supercell's settings. Unless it is said below, a deep level stays put while those edges move, so its depth changes by that edge's shift.", "The formation energies and levels are from single points in our DFT code with r²SCAN, at the same k-point, on the structures that VASP relaxed: the perfect cell's and the defect's at charges of +3, +2, +1 and 0. The elements' energies are our DFT code's too, as the chemical potentials are. The structures, the spins, the orbitals that decide which states count and the relaxation that follows a capture are VASP's. So are r²SCAN's own gap and band edges above. Any other structure's energy is VASP's, plus the two codes' difference at the nearest of those charges.", "At a charge of 0, with five unpaired electrons and 84% of the atoms' spin on one Fe, it has 4 N at 1.95 to 2.00 Å, where Ga had 4 N at 1.94 to 1.98 Å. At a charge of +1, with four unpaired electrons and 87% of the atoms' spin on one Fe, it has 4 N at 1.88 to 1.92 Å, where Ga had 4 N at 1.94 to 1.98 Å. At a charge of +2, with three unpaired electrons and 86% of the atoms' spin on one Fe, it has 4 N at 1.83 to 1.86 Å, where Ga had 4 N at 1.94 to 1.98 Å.", "By these energies the crystal can't form from N₂ at 1000 K and 1 bar (−1.03 eV for N), so, of the growths that its competing phases allow, the one that needs the least of that gas is taken, whether or not it is the best. These energies put the crystal 33 meV per atom above its competing phases of other formulas, so it is taken as level with them, which narrows the chemical potentials' range or fixes them.", "At a charge of +1 the defect can capture an electron from the conduction-band bottom, which frees 1.02 eV. The energy that the atoms then give to phonons is too sensitive to the small forces that were left on the initial structure, so it isn't given, and nor is what follows from it. Any error in HSE06's gap passes into these energies. Transitions within Fe's own d or f shells weren't calculated.", "Where Fe has a partly filled d or f shell, its levels are less sure, since r²SCAN misplaces such a shell. That near the valence-band top, and at so high a charge, (+2/+1) may not lie in the gap at all, given the error of the correction for the cell's size.", "With the Fermi level less than 0.21 eV above the valence-band top its energy is below zero, so it would form until it had pushed the Fermi level back.", "At a charge of +3, where it isn't stable, the last carriers may be the band's own, which only so small a cell holds near the defect. The level (+2/+1) lies inside r²SCAN's own valence band, and would leave the gap if it moved with that edge to HSE06's. Only the nearest neighbours are listed, so longer bonds may be left out.", "The remaining notes are on the crystal's structure and ground state.", "At its size, the gap in r²SCAN is typically 20 to 40% too narrow, by our tests, and can be under half the real one."]}, "run_times": {"this_property": ["Our DFT code, r²SCAN single point, 6 runs: from 5 s (8 atoms, 90 k-points) to 49 s (64 atoms, 1 k-point, spin-polarised, charged cell) on 4 vCPUs, summing to 2.7 min.", "Our DFT code, HSE06 single point (8 atoms, 160 k-points): 19 s on 16 vCPUs (AMD EPYC).", "Our DFT code, r²SCAN single point with band energies (8 atoms, 250 k-points, bands at 4 k-points): 8 s on 4 vCPUs (AMD EPYC).", "Our DFT code, r²SCAN DFPT Γ-point phonons, permittivity and Born charges with their ground state (8 atoms, 224 k-points, further k-points of its own for the field's response): 33 s on 16 vCPUs (AMD EPYC).", "pydefect, finite-size charge corrections, 37 runs: 1 to 3 s each on 4 vCPUs, summing to 95 s.", "Its runs, timed or not, include those on the perfect crystal, and any on an element, but not those behind its hull of competing phases."]}}